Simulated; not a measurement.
{"formula": "Cs2KAg2F7", "space_group": "I4/mmm", "property": "optical response and colour of a metal", "method": {"name": "r²SCAN", "program": "dft", "known_error": "In our tests on 21 metals, its reflectance near 633 nm missed the measured one by 4 percentage points in the median, but by 19 to 28 in copper, TiN and AuAl₂, and in an earlier test by 38 in VN."}, "notes": ["The spectrum is that of independent particles, without local fields or spin–orbit coupling. The free electrons' damping isn't calculated, but taken as 0.1 eV. The transitions between bands are smeared by 0.1 eV, and their lifetimes, which would smooth peaks and dips, are left out.", "A reflectance is a flat surface's at normal incidence, and the colour is that of its mirror reflection in daylight. They and ε are means over polarisations. The film is free-standing and has that mean ε, and the sunlight is AM1.5G. The sphere is far smaller than the wavelength, and a value for a range is a mean over photon energy. The dip is the lowest clear local minimum from 390 to 750 nm, and its place is only rough.", "The lowest plasmon is taken as the first energy at which ε₁ rises through zero with an ε₂ under 2, or under 5 if that zero is sharp. The strongest peak of energy loss can lie far higher."], "caution": "Some of these results are doubtful; see the notes after them.", "structure": {"cell": {"a": 4.4, "c": 22.989}, "sites": [["Cs", "4e", 0, 0, 0.182], ["K", "2a", 0, 0, 0], ["Ag", "4e", 0, 0, 0.4081], ["F", "2b", 0, 0, 0.5], ["F", "4e", 0, 0, 0.3127], ["F", "8g", 0, 0.5, 0.087]], "relaxed_in": "r²SCAN", "starting_structure": "a calculated one from the Alexandria database"}, "values": {"unscreened_plasma_energy_of_free_electrons_eV": 2.27, "least_unscreened_plasma_energy_over_polarisations_eV": 0.05, "polarisation_of_plasmon_and_onset": "across c", "lowest_plasmon_eV": 2.02, "interband_onset_eV": null, "width_of_clear_window_above_plasmon_eV": 7.16, "reflectance_percent": {"450 nm": 0, "550 nm": 20, "633 nm": 45, "650 nm": 52}, "permittivity_at_633_nm": {"ε1": -0.51, "ε2": 0.51}, "dip_in_reflectance": {"wavelength_nm": 450, "reflectance_percent": 0}, "interband_ε2": {"0.5 eV": 7.5, "0.75 eV": 16, "1 eV": 6.8, "1.25 eV": 3.6, "1.5 eV": 0.97, "2 eV": 0.42, "3 eV": 0.04, "5 eV": 0.02}, "plasmonic_quality_−ε1/ε2_at_633_nm": 1.0, "colour_CIELAB": {"L*": 53, "a*": 11, "b*": 79, "C*": 80}, "sunlight_absorbed_by_an_opaque_piece_percent": 52, "daylight_through_a_10_nm_film_percent": 96, "width_of_hyperbolic_range_eV": 0.34, "absorption_of_a_small_sphere_in_water_um2_per_um3": {"400 to 700 nm": 6.1, "700 to 1350 nm": 44}, "mean_interband_ε2_from_800_to_2500_nm": 7.0}, "ground_state": {"method": "r²SCAN", "program": "dft", "energy_above_hull_meV_per_atom": 26, "magnetic_order": "none"}, "notes_on_the_results": {"notes": ["The free electrons' plasma energy is 2.27 eV (2.8 across c and 0.1 along c). The plasmon is given for light polarised across c, where the crystal conducts best. With the transitions between bands, the lowest plasmon lies at 2.02 eV, where that polarisation's ε₁ rises through zero and ε₂, with the free electrons' part, is 0.28. By axis, the lowest plasmons are: 2.02 eV across c and 2.39 eV (a zero at 0.91 eV is too damped) along c.", "Up to 8 eV, the mean ε₂ of the transitions between bands has local peaks of 17 at 0.7 eV, 0.40 at 4.4 eV, 0.56 at 6.3 eV and 0.76 at 7.4 eV. For light polarised across c, the ε₂ of the transitions between bands is already over 1 at 0.3 eV, the lowest energy that is looked at, so no onset is given. But it falls under 1 higher up. Counting only energies below 5 eV, it stays there longest from 1.13 eV, and that stretch ends at 9.19 eV. It stays under 1 from the plasmon up to 9.19 eV, which is a clear window of 7.16 eV.", "At 633 nm, depending on the polarisation, it reflects 42% across c and 50% along c, a contrast of 8 points.", "Between 0.5 and 5 eV, a small sphere of it in water absorbs with its most prominent peak at 1.33 eV, where its cross-section for each volume is 134 μm² per μm³ and ε is −3.5 + 0.73i for the polarisation that absorbs most. The sphere's plasmon needs ε₁ near −3.5 and a small ε₂.", "From 0.3 eV, the lowest energy that is looked at, to 0.64 eV the crystal is hyperbolic: ε₁ is negative for one polarisation and positive for another, and in both larger in size than ε₂. The loss matters least at 0.30 eV, where ε is −66 + 31i across c and 19 + 1.6i along c. Its upper end is set by the positive ε₁, and just beyond it ε is 28 + 31i along c.", "Along the direction that has next to no free electrons, ε₁ is negative near 1.4 eV, just above a strong transition between bands. Local fields would move that resonance up, and its lifetime, which the smearing here gives no far tail, would weaken it. So a contrast, a colour or a hyperbolic range that rests on it is unreliable.", "The remaining notes are on the crystal's structure and ground state.", "By the formula's charges, there are holes on its Ag or its anions, which r²SCAN may spread too far. So the real crystal may have moments or a gap, as most other salts with such holes do in our calculations."]}, "run_times": {"this_property": ["r²SCAN single point with independent-particle optics (12 atoms, 256 k-points, 128-point k-mesh for the optics, 123 bands, k·p interpolation between the k-points): 57 s on 4 vCPUs (Intel Xeon)."]}}